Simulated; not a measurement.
{"formula": "Sc2WIr5B2", "space_group": "P4/mbm", "property": "relaxed structure and formation energy", "method": {"name": "r²SCAN", "program": "our DFT code", "known_error": "On alloys and other crystals with few anions or none in our tests, it missed measured formation enthalpies by 0.05 eV per atom and volumes by 1.5% on average. Its competing phases and elements may have used any of our builds. Put on one zero, their energies agreed within 0.13 meV per atom in nine of ten, but about one magnetic run in fifty ended in another state."}, "notes": ["A learned potential took the relaxation's first steps, and DFT finished it. No distortion of lower symmetry was looked for, except any that an order of spins or orbitals brings, so the crystal may be unstable against one.", "The values with spin–orbit coupling rest on a further run, with no atom moved. All the others leave it out. In our tests on six compounds, our DFT code and VASP differed by 0.01 eV per atom on average in the coupling's effect on the formation energy.", "The hull is built from a list of measured and predicted phases of these elements, in the same method. Most of those were relaxed by a learned potential and then loosely by DFT, which in a few left the potential's cell as it was.", "In our tests the cohesive energies of 22 transition metals missed by 0.4 eV per atom on average, and a compound carries its elements' errors in proportion.", "The states at the Fermi level are averaged over about 0.1 eV.", "A label such as Ir1 counts that element's sites, in the structure's order.", "Our list of phases has no other structure of this formula, so none was compared."], "structure": {"cell": {"a": 9.195, "c": 3.266}, "sites": [["Sc", "4g", 0.1763, 0.6763, 0], ["W", "2a", 0, 0, 0], ["Ir", "2c", 0, 0.5, 0.5], ["Ir", "8j", 0.0722, 0.2179, 0.5], ["B", "4g", 0.3812, 0.8812, 0]], "relaxed_in": "r²SCAN", "before_relaxation": {"source": "a calculated one from the Alexandria database", "space_group": "P4/mbm", "cell": {"a": 9.366, "c": 3.212}, "sites": [["Sc", "4g", 0.1769, 0.6769, 0], ["W", "2a", 0, 0, 0], ["Ir", "2c", 0, 0.5, 0.5], ["Ir", "8j", 0.0718, 0.2208, 0.5], ["B", "4g", 0.3804, 0.8804, 0]]}}, "values": {"formation_energy_eV_per_atom": -0.711, "energy_above_hull_meV_per_atom": 70, "cohesive_energy_eV_per_atom": 7.11, "band_gap_eV": 0.0, "states_at_fermi_level_per_eV_per_atom": 0.51, "unenhanced_sommerfeld_coefficient_mJ_per_K2_per_mol_of_atoms": 1.21, "density_g_per_cm3": 15.11, "volume_Å3_per_atom": 13.81, "magnetic_order": "none", "formation_energy_with_spin_orbit_eV_per_atom": -0.699, "band_gap_with_spin_orbit_eV": 0.0, "states_at_fermi_level_with_spin_orbit_per_eV_per_atom": 0.53, "dimensions_of_bonding": 3, "is_polar": false, "nearest_neighbours_Å": {"Ir–B": 2.25, "Sc–B": 2.66, "W–Ir": 2.67}, "neighbours": {"Sc": "3 B (1 at 2.66 and 2 at 2.76 Å), 10 Ir (2 at 2.81, 4 at 2.86 and 4 at 2.97 Å), 2 Sc at 3.27 Å and 2 W at 3.39 Å", "W": "8 Ir at 2.67 Å, 2 W at 3.27 Å and 4 Sc at 3.39 Å", "Ir1": "4 B at 2.25 Å, 4 Ir at 2.68 Å and 4 Sc at 2.81 Å", "Ir2": "2 B at 2.26 Å (93° apart), 2 W at 2.67 Å, 4 Ir (1 at 2.68, 1 at 2.73 and 2 at 2.98 Å) and 4 Sc (2 at 2.86 and 2 at 2.97 Å)", "B": "6 Ir (2 at 2.25 and 4 at 2.26 Å) and 3 Sc (1 at 2.66 and 2 at 2.76 Å)"}, "lowest_mixture_of_other_formulas": [{"formula": "Sc3Ir5B2", "space_group": "P4/mbm", "share_of_atoms": 0.467, "formation_energy_eV_per_atom": -0.961, "structure_is_from": "the Materials Project"}, {"formula": "WIr2", "space_group": "Pnma", "share_of_atoms": 0.2, "formation_energy_eV_per_atom": -0.367, "structure_is_from": "Alexandria"}, {"formula": "ScWIr2B2", "space_group": "P-62m", "share_of_atoms": 0.2, "formation_energy_eV_per_atom": -0.739, "structure_is_from": "our own calculations"}, {"formula": "Sc2Ir5B3", "space_group": "P4/mbm", "share_of_atoms": 0.133, "formation_energy_eV_per_atom": -0.839, "structure_is_from": "our own calculations"}], "energy_above_that_mixture_meV_per_atom": 70}, "notes_on_the_results": {"notes": ["The formation energy is relative to hcp Sc (ferromagnetic in r²SCAN, unlike the real metal; the moments lower that metal by about 40 meV per Sc atom), bcc W, fcc Ir and α-rhombohedral B.", "No lower state came from starting with parallel or opposed spins."]}, "run_times": {"relaxation_and_ground_state": ["The learned potential PET-MAD, first guess at the structure, which DFT may not use (20 atoms): 7 s on 4 vCPUs (AMD EPYC).", "Our DFT code, r²SCAN single point, 6 runs (20 atoms): from 26 s (32 k-points, spin-polarised) to 70 s (112 k-points, spin-polarised, light settings) on 4 vCPUs (Intel Xeon), summing to 4.4 min.", "Our DFT code, r²SCAN single point, 5 runs: from 14 s (20 atoms, 324 k-points) to 84 s (40 atoms, 56 k-points, spin-polarised, light settings) on 16 vCPUs (Intel Xeon), summing to 3.7 min.", "Our DFT code, r²SCAN relaxation (20 atoms, 144 k-points, 6 steps): 19 s on 16 vCPUs (Intel Xeon).", "Our DFT code, r²SCAN single point with band energies (20 atoms, 162 k-points, bands at 108 k-points): 28 s on 16 vCPUs (Intel Xeon).", "Our DFT code, r²SCAN single point with density of states (20 atoms, 108 k-points, 864-point k-mesh for the density of states): 20 s on 16 vCPUs (Intel Xeon).", "Our DFT code, r²SCAN+SOC single point with density of states (20 atoms, 108 k-points, 864-point k-mesh for the density of states): 94 s on 16 vCPUs (Intel Xeon).", "Together these used 2.0 vCPU-hours."]}}